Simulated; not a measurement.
{"formula": "Ra3NCl3", "space_group": "C2/m", "property": "relaxed structure and formation energy", "method": {"name": "r²SCAN+rVV10", "program": "dft", "known_error": "On compounds with a large volume per atom in our tests, it missed measured formation enthalpies by 0.06 eV per atom and volumes by 1.7% on average."}, "notes": ["A learned potential took the relaxation's first steps, and DFT finished it. No distortion of lower symmetry was looked for, except any that an order of spins or orbitals brings, so the crystal may be unstable against one.", "The values with spin–orbit coupling rest on a further run, with no atom moved. All the others leave it out.", "The hull is built from a list of measured and predicted phases of these elements, in the same method. Most of those were relaxed by a learned potential and then loosely by DFT, which in a few left the potential's cell as it was.", "A label such as Ra1 counts that element's sites, in the structure's order.", "The formation energy is relative to bcc Ra, N₂ molecules and Cl₂ molecules.", "Our list of phases has no other structure of this formula, so none was compared.", "Nearly all the compounds of Ra from which the hull is built are copies of like elements' compounds, so a missing competing phase is likelier than usual.", "Radium has no stable isotope, so this crystal is radioactive.", "The gap in r²SCAN+rVV10 is typically 20 to 30% too narrow, by our tests."], "values": {"formation_energy_eV_per_atom": -2.035, "energy_above_hull_meV_per_atom": 75, "cohesive_energy_eV_per_atom": 4.0, "band_gap_eV": 1.23, "gap_is_direct": false, "least_direct_gap_eV": 1.3, "density_g_per_cm3": 5.45, "volume_Å3_per_atom": 34.77, "magnetic_order": "none", "formation_energy_with_spin_orbit_eV_per_atom": -2.033, "band_gap_with_spin_orbit_eV": 1.14, "least_direct_gap_with_spin_orbit_eV": 1.16, "dimensions_of_bonding": 3, "is_polar": false, "nearest_neighbours_Å": {"Ra–N": 2.45, "Ra–Cl": 3.17}, "neighbours": {"Ra1": "2 N at 2.62 and 2.64 Å (88° apart), 5 Cl (1 at 3.17, 2 at 3.40 and 2 at 3.93 Å) and 1 Ra at 3.79 Å", "Ra2": "1 N at 2.45 Å and 6 Cl at 3.36 to 3.52 Å", "N": "4 Ra (2 at 2.45, 1 at 2.62 and 1 at 2.64 Å)", "Cl1": "6 Ra (2 at 3.40, 2 at 3.45 and 2 at 3.52 Å)", "Cl2": "6 Ra (2 at 3.39, 2 at 3.48 and 2 at 3.93 Å)", "Cl3": "5 Ra (1 at 3.17, 2 at 3.36 and 2 at 3.52 Å)"}, "lowest_mixture_of_other_formulas": [{"formula": "Ra2NCl", "space_group": "R-3m", "share_of_atoms": 0.571, "formation_energy_eV_per_atom": -1.466, "structure_is_by_analogy": true}, {"formula": "RaCl2", "space_group": "Pnma", "share_of_atoms": 0.429, "formation_energy_eV_per_atom": -2.971, "structure_is_by_analogy": true}], "energy_above_that_mixture_meV_per_atom": 75}, "structure": {"cell": {"a": 8.994, "b": 13.755, "c": 8.003, "beta": 100.45}, "sites": [["Ra", "4i", 0.1069, 0, 0.3165], ["Ra", "8j", 0.1976, 0.3525, 0.2231], ["N", "4i", 0.1796, 0, 0.6485], ["Cl", "4g", 0, 0.1645, 0], ["Cl", "4h", 0, 0.2503, 0.5], ["Cl", "4i", 0.3952, 0, 0.1406]], "relaxed_in": "r²SCAN+rVV10", "before_relaxation": {"source": "a guess, made by putting other elements into another crystal's structure, with its cell estimated from like compounds, by learned potentials and a fit to DFT's volumes", "space_group": "C2/m", "cell": {"a": 8.983, "b": 13.95, "c": 7.963, "beta": 99.99}, "sites": [["Ra", "4i", 0.1111, 0, 0.319], ["Ra", "8j", 0.2019, 0.3548, 0.222], ["N", "4i", 0.1787, 0, 0.6504], ["Cl", "4g", 0, 0.161, 0], ["Cl", "4h", 0, 0.2581, 0.5], ["Cl", "4i", 0.4018, 0, 0.1435]]}}, "notes_on_the_results": {"notes": ["Through its 2 N and 5 Cl, Ra1 shares faces with 3 Ra, edges with 7 Ra, and corners with 6 Ra. Through its 1 N and 6 Cl, Ra2 shares faces with 3 Ra, edges with 8 Ra, and corners with 6 Ra.", "The relaxed crystal is itself among the listed phases, one built by analogy with a form of Ba₃NCl₃.", "No moments survive from a start with parallel spins.", "The band gap is indirect, from the zone-boundary point k = (0, 1, 0.5) to Γ. The least direct gap lies at Γ. Here k is in the reciprocal axes of the conventional cell."]}, "run_times": {"relaxation_and_ground_state": ["The learned potential PET-MAD, first guess at the structure, which DFT may not use (14 atoms): 11 s on 4 vCPUs (Intel Xeon).", "r²SCAN+rVV10 single point, 2 runs (14 atoms): 30 s (96 k-points) and 33 s (3×3×3 k-mesh, spin-polarised) on 16 vCPUs (Intel Xeon).", "r²SCAN+rVV10 single point (14 atoms, 18 k-points): 18 s on 4 vCPUs (AMD EPYC).", "r²SCAN+rVV10 relaxation (14 atoms, 3×3×3 k-mesh, 8 steps): 53 s on 16 vCPUs (AMD EPYC).", "r²SCAN+rVV10 single point with band energies, 2 runs (14 atoms, 3×3×3 k-mesh): 12 s (bands at 37 k-points) and 28 s (bands at 76 k-points) on 16 vCPUs.", "r²SCAN+rVV10+SOC single point with band energies (14 atoms, 18 k-points, bands at 11 k-points): 56 s on 16 vCPUs (AMD EPYC).", "Together these used 58 vCPU-minutes."]}}